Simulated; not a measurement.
{"formula": "RuBr4", "space_group": "P2/m", "property": "band gap", "method": {"name": "HSE06, without phonons or spin–orbit coupling", "program": "dft", "known_error": "In our one test on a magnet of a 4d or 5d metal HSE06's gap was about 2 eV wider than the measured one, and in 44 magnetic insulators of 3d metals it missed by 0.7 eV on average."}, "notes": ["Whether the gap is direct is judged in the zone of the magnetic cell, which is 4 times as large as the crystal's primitive cell and folds its bands.", "The remaining notes are on the crystal's structure and ground state.", "r²SCAN+rVV10 can choose the wrong magnetic order, or give one to a crystal that really has none."], "caution": "The crystal's structure or ground state is in some doubt; see the notes after the results.", "structure": {"cell": {"a": 5.875, "b": 3.715, "c": 6.222, "beta": 92.31}, "sites": [["Ru", "1a", 0, 0, 0], ["Br", "2m", 0.262, 0, 0.3092], ["Br", "2n", 0.2226, 0.5, 0.8332]], "relaxed_in": "r²SCAN+rVV10", "starting_structure": "a calculated one from the Alexandria database"}, "values": {"band_gap_eV": 1.52, "gap_type": "indirect", "least_direct_gap_eV": 1.56}, "ground_state": {"method": "r²SCAN+rVV10", "program": "dft", "energy_above_hull_meV_per_atom": 0, "band_gap_eV": 0.77, "magnetic_order": "antiferromagnetic"}, "notes_on_the_results": {"notes": ["The remaining notes are on the crystal's structure and ground state.", "In its magnetic order, a distortion shifts atoms by up to 0.01 Å, which is averaged out in the structure that is given.", "The ground state leaves out spin–orbit coupling, which is strong on Ru, and can change or remove the moments, and with them the order and any gap."]}, "run_times": {"this_property": ["HSE06 single point with band energies (20 atoms, 16 k-points, bands at 5 k-points, spin-polarised): 2.1 min on 16 vCPUs (Intel Xeon)."]}}